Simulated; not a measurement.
{"formula": "CsB9H14", "space_group": "P-1", "property": "electric field gradients and quadrupole couplings", "method": {"name": "r²SCAN", "program": "dft", "known_error": "In our tests on 74 crystals, 83 quadrupole couplings of various elements lay typically 10% from the measured ones, and within 25% four times in five, though small ones can be far off."}, "notes": ["The gradients are for atoms at rest. Vzz is the tensor's principal value of largest size. A coupling is the size of eQVzz/h, for the isotope's tabulated quadrupole moment Q (Stone, IAEA, INDC(NDS)-0833, 2021). A site's number counts its element's sites in the structure's order.", "Our tests had no ²H.", "The remaining notes are on the crystal's structure and ground state.", "The gap in r²SCAN is typically 20 to 30% too narrow, by our tests."], "caution": "Some of these results are doubtful; see the notes after them.", "values": {"sites": {"Cs": {"Vzz_1e21_V_per_m2": 2.8, "asymmetry": 0.25, "isotope": "133Cs", "quadrupole_coupling_size_MHz": 0.232, "highest_NQR_line_MHz": 0.049}, "B1": {"Vzz_1e21_V_per_m2": -0.99, "asymmetry": 0.03, "Vzz_axis": "towards a neighbouring H", "isotope": "11B", "quadrupole_coupling_size_MHz": 0.974, "highest_NQR_line_MHz": 0.487}, "B2": {"Vzz_1e21_V_per_m2": -0.72, "asymmetry": 0.61, "Vzz_axis": "towards a neighbouring H", "isotope": "11B", "quadrupole_coupling_size_MHz": 0.709, "highest_NQR_line_MHz": 0.376}, "B3": {"Vzz_1e21_V_per_m2": -0.72, "asymmetry": 0.64, "Vzz_axis": "towards a neighbouring H", "isotope": "11B", "quadrupole_coupling_size_MHz": 0.703, "highest_NQR_line_MHz": 0.374}, "B4": {"Vzz_1e21_V_per_m2": -1.49, "asymmetry": 0.97, "Vzz_axis": "at 15° to the line to its nearest atom, an H", "isotope": "11B", "quadrupole_coupling_size_MHz": 1.46, "highest_NQR_line_MHz": 0.835}, "B5": {"Vzz_1e21_V_per_m2": 1.06, "asymmetry": 0.93, "Vzz_axis": "at 76° to the line to its nearest atom, an H", "isotope": "11B", "quadrupole_coupling_size_MHz": 1.04, "highest_NQR_line_MHz": 0.593}, "B6": {"Vzz_1e21_V_per_m2": 1.13, "asymmetry": 0.81, "Vzz_axis": "at 88° to the line to its nearest atom, an H", "isotope": "11B", "quadrupole_coupling_size_MHz": 1.11, "highest_NQR_line_MHz": 0.614}, "B7": {"Vzz_1e21_V_per_m2": -1.74, "asymmetry": 0.7, "Vzz_axis": "at 15° to the line to its nearest atom, an H", "isotope": "11B", "quadrupole_coupling_size_MHz": 1.71, "highest_NQR_line_MHz": 0.922}, "B8": {"Vzz_1e21_V_per_m2": -1.57, "asymmetry": 0.49, "Vzz_axis": "at 22° to the line to its nearest atom, an H", "isotope": "11B", "quadrupole_coupling_size_MHz": 1.54, "highest_NQR_line_MHz": 0.801}, "B9": {"Vzz_1e21_V_per_m2": 1.77, "asymmetry": 0.51, "Vzz_axis": "at 84° to the line to its nearest atom, an H", "isotope": "11B", "quadrupole_coupling_size_MHz": 1.74, "highest_NQR_line_MHz": 0.906}, "H1": {"Vzz_1e21_V_per_m2": 2.0, "asymmetry": 0.03, "isotope": "2H", "quadrupole_coupling_size_MHz": 0.138, "highest_NQR_line_MHz": 0.105}, "H2": {"Vzz_1e21_V_per_m2": 1.99, "asymmetry": 0.03, "isotope": "2H", "quadrupole_coupling_size_MHz": 0.137, "highest_NQR_line_MHz": 0.104}, "H3": {"Vzz_1e21_V_per_m2": 1.98, "asymmetry": 0.02, "isotope": "2H", "quadrupole_coupling_size_MHz": 0.137, "highest_NQR_line_MHz": 0.104}, "H4": {"Vzz_1e21_V_per_m2": 2.03, "asymmetry": 0.03, "isotope": "2H", "quadrupole_coupling_size_MHz": 0.14, "highest_NQR_line_MHz": 0.106}, "H5": {"Vzz_1e21_V_per_m2": 2.01, "asymmetry": 0.04, "isotope": "2H", "quadrupole_coupling_size_MHz": 0.139, "highest_NQR_line_MHz": 0.105}, "H6": {"Vzz_1e21_V_per_m2": 2.02, "asymmetry": 0.03, "isotope": "2H", "quadrupole_coupling_size_MHz": 0.14, "highest_NQR_line_MHz": 0.106}, "H7": {"Vzz_1e21_V_per_m2": 1.87, "asymmetry": 0.01, "isotope": "2H", "quadrupole_coupling_size_MHz": 0.129, "highest_NQR_line_MHz": 0.097}, "H8": {"Vzz_1e21_V_per_m2": 2.01, "asymmetry": 0.06, "isotope": "2H", "quadrupole_coupling_size_MHz": 0.139, "highest_NQR_line_MHz": 0.106}, "H9": {"Vzz_1e21_V_per_m2": -1.07, "asymmetry": 0.54, "isotope": "2H", "quadrupole_coupling_size_MHz": 0.074, "highest_NQR_line_MHz": 0.065}, "H10": {"Vzz_1e21_V_per_m2": 2.04, "asymmetry": 0.06, "isotope": "2H", "quadrupole_coupling_size_MHz": 0.141, "highest_NQR_line_MHz": 0.108}, "H11": {"Vzz_1e21_V_per_m2": 2.01, "asymmetry": 0.08, "isotope": "2H", "quadrupole_coupling_size_MHz": 0.139, "highest_NQR_line_MHz": 0.107}, "H12": {"Vzz_1e21_V_per_m2": 1.98, "asymmetry": 0.04, "isotope": "2H", "quadrupole_coupling_size_MHz": 0.137, "highest_NQR_line_MHz": 0.104}, "H13": {"Vzz_1e21_V_per_m2": -1.09, "asymmetry": 0.15, "isotope": "2H", "quadrupole_coupling_size_MHz": 0.075, "highest_NQR_line_MHz": 0.059}, "H14": {"Vzz_1e21_V_per_m2": -1.06, "asymmetry": 0.58, "isotope": "2H", "quadrupole_coupling_size_MHz": 0.073, "highest_NQR_line_MHz": 0.066}}}, "structure": {"cell": {"a": 5.712, "b": 8.793, "c": 9.81, "alpha": 87.49, "beta": 83.44, "gamma": 81.67}, "sites": [["Cs", "2i", 0.0881, 0.2812, 0.2849], ["B", "2i", 0.1123, 0.1408, 0.7716], ["B", "2i", 0.139, 0.3151, 0.8522], ["B", "2i", 0.177, 0.3044, 0.6692], ["B", "2i", 0.2567, 0.1296, 0.9186], ["B", "2i", 0.2837, 0.1141, 0.6152], ["B", "2i", 0.3504, 0.9953, 0.7702], ["B", "2i", 0.3822, 0.3849, 0.7528], ["B", "2i", 0.4063, 0.296, 0.9178], ["B", "2i", 0.466, 0.2753, 0.5812], ["H", "2i", 0.0308, 0.6054, 0.0945], ["H", "2i", 0.0344, 0.3855, 0.6085], ["H", "2i", 0.079, 0.9007, 0.2208], ["H", "2i", 0.18, 0.0815, 0.0273], ["H", "2i", 0.1987, 0.0683, 0.5218], ["H", "2i", 0.2951, 0.8683, 0.7857], ["H", "2i", 0.3378, 0.7326, 0.3824], ["H", "2i", 0.4171, 0.5154, 0.7405], ["H", "2i", 0.4299, 0.6882, 0.183], ["H", "2i", 0.4506, 0.3592, 0.0142], ["H", "2i", 0.4403, 0.0029, 0.2319], ["H", "2i", 0.4612, 0.3362, 0.4698], ["H", "2i", 0.482, 0.1474, 0.9281], ["H", "2i", 0.4918, 0.8812, 0.4193]], "relaxed_in": "r²SCAN", "starting_structure": "a calculated one from the Materials Project"}, "ground_state": {"method": "r²SCAN", "program": "dft", "energy_above_hull_meV_per_atom": 71, "magnetic_order": "none"}, "notes_on_the_results": {"notes": ["By Löwdin's projections, B7's p orbital along the axis of Vzz holds 0.95 electrons, and the two across it 0.69 each on average; B8's p orbital along the axis of Vzz holds 0.98 electrons, and the two across it 0.73 each on average; B9's p orbital along the axis of Vzz holds 0.64 electrons, and the two across it 0.94 each on average. These counts move charge from anions to cations, so they compare only between sites with like neighbours, and to about 0.03 electron. In our tests such counts followed large changes of a gradient, but not always those of about 10%.", "Where the asymmetry is near 1, Vzz's sign and axis say little."]}, "run_times": {"this_property": ["r²SCAN single point with electric field gradients (48 atoms, 84 k-points): 12 s on 16 vCPUs (AMD EPYC).", "r²SCAN single point (48 atoms, 84 k-points): 18 s on 16 vCPUs (AMD EPYC).", "Together these used 8.0 vCPU-minutes."]}}